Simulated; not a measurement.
{"formula": "BaLa2Rh9", "space_group": "R-3m", "property": "plasma frequency and Fermi velocity", "method": {"name": "r²SCAN", "program": "The DFT code and BoltzTraP2 26.3.1", "known_error": "In our tests on 28 metals, its plasma frequencies missed the measured ones by 13% in the median and were mostly too high, most of all in the magnets Fe and FeSn, at 1.7 and 2.6 times the measured."}, "notes": ["BoltzTraP2 interpolated the bands from 663 irreducible k-points. The sums over the Fermi surface are at 300 K, without spin–orbit coupling. The plasma frequency is Drude's, unscreened. All electrons are taken to have one mean free path λ, which isn't calculated. Correlations that make electrons heavier are left out."], "values": {"plasma_frequency_eV": 3.43, "rms_fermi_velocity_1e5_m_per_s": 2.9, "resistivity_times_mean_free_path_1e-16_ohm_m2": 13.4, "lowest_plasma_frequency_eV": 2.9, "highest_plasma_frequency_eV": 3.66, "resistivity_times_mean_free_path_along_best_axis_1e-16_ohm_m2": 12.5, "resistivity_times_mean_free_path_along_worst_axis_1e-16_ohm_m2": 16.0}, "structure": {"cell": {"a": 5.38, "c": 26.388}, "sites": [["Ba", "3a", 0, 0, 0], ["La", "6c", 0, 0, 0.1371], ["Rh", "3b", 0, 0, 0.5], ["Rh", "6c", 0, 0, 0.3321], ["Rh", "18h", 0.1653, 0.8347, 0.4151]], "relaxed_in": "r²SCAN", "starting_structure": "a calculated one from the Alexandria database"}, "ground_state": {"method": "r²SCAN", "program": "dft", "energy_above_hull_meV_per_atom": 27, "magnetic_order": "none"}, "notes_on_the_results": {"notes": ["The plasma frequency is 3.66 eV in the ab plane and 2.90 along c, with a root mean square of 3.43. On their own k-mesh, these sums have 0.98 states per eV and atom at the Fermi level.", "The resistivity times λ is 12.5 × 10⁻¹⁶ Ω m² in the ab plane and 16.0 along c, with a harmonic mean of 13.4."]}, "run_times": {"this_property": ["r²SCAN single point with band energies (12 atoms, 242 k-points, bands at 48 k-points): 25 s on 4 vCPUs (AMD EPYC).", "r²SCAN single point with band energies, 6 runs (12 atoms, 242 k-points): from 13 s (bands at 98 k-points) to 47 s (bands at 663 k-points) on 16 vCPUs (AMD EPYC), summing to 3.0 min.", "BoltzTraP2, band interpolation and Boltzmann transport, 4 runs (12 atoms, 9 bands): from 3 s (48 irreducible k-points) to 7 s (663 irreducible k-points) on 4 vCPUs (AMD EPYC), summing to 18 s.", "Together these used 51 vCPU-minutes."]}}